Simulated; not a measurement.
{"formula": "Sr2P2TeO9", "space_group": "P-1", "property": "Seebeck coefficient against doping and temperature", "of": {"carriers": "holes"}, "method": {"name": "Boltzmann equation at a constant relaxation time, on r²SCAN's bands with spin–orbit coupling", "program": "The DFT code and BoltzTraP2 26.3.1", "known_error": "In our only tests with gaps over 1 eV in r²SCAN, on three oxides and TiCoSb, whose gaps reach 2.2 eV, it fell short of all 14 measured coefficients, typically by a third. Our checks add no k-points between the lines that a note describes, so a value can occasionally be off by several times what they show, above all where many bands cross near an edge, as in a supercell."}, "notes": ["Each mass is that of one parabolic band with as many holes and the same conductivity or Seebeck coefficient.", "The values without an axis are for grains of all orientations side by side. In so low a symmetry the axes are the conductivity's principal ones, which are found anew at each doping and temperature.", "While one sign of carrier conducts, the coefficient depends on how the relaxation time changes with energy, and not on its length. The second set of values has scattering in proportion to the density of states, which in doped crystals missed measurements by more, nearly always falling short, and sometimes had the wrong sign.", "The highest power factor is sought among the dopings of 10¹⁷ to 10²¹ per cm³ that give the coefficient the carriers' own sign, and leave the Fermi level within 0.5 eV of the gap.", "Doping only moves the Fermi level in the static crystal's bands, which is crude at 10²¹ per cm³. Phonon drag and polarons are left out, and whether the crystal can be so doped or so heated isn't calculated.", "The remaining notes are on the crystal's structure and ground state.", "The gap in r²SCAN is typically 20 to 30% too narrow, by our tests."], "caution": "Some of these results are doubtful; see the notes after them.", "structure": {"cell": {"a": 6.703, "b": 7.269, "c": 8.617, "alpha": 77.71, "beta": 78.83, "gamma": 72.8}, "sites": [["Sr", "2i", 0.1, 0.3766, 0.2433], ["Sr", "2i", 0.3723, 0.8016, 0.4228], ["P", "2i", 0.1327, 0.1309, 0.6383], ["P", "2i", 0.3757, 0.518, 0.8161], ["Te", "2i", 0.344, 0.8959, 0.9576], ["O", "2i", 0.0554, 0.6906, 0.356], ["O", "2i", 0.0667, 0.9406, 0.6711], ["O", "2i", 0.1871, 0.54, 0.9447], ["O", "2i", 0.2816, 0.149, 0.4785], ["O", "2i", 0.2793, 0.1216, 0.7678], ["O", "2i", 0.3243, 0.5267, 0.6496], ["O", "2i", 0.3692, 0.0807, 0.1028], ["O", "2i", 0.4502, 0.6754, 0.15], ["O", "2i", 0.4842, 0.686, 0.8078]], "relaxed_in": "r²SCAN", "starting_structure": "a guess, made by putting other elements into another crystal's structure, and relaxing or resizing it with learned potentials"}, "values": {"net_doping_per_cm3": [1e+18, 1e+19, 1e+20, 1e+21], "seebeck_coefficient_microvolt_per_K": {"300 K": [688, 490, 293, 105], "600 K": [745, 547, 348, 150], "900 K": [781, 582, 384, 186]}, "seebeck_coefficient_with_scattering_by_density_of_states_microvolt_per_K": {"300 K": [639, 441, 245, 70], "600 K": [715, 516, 319, 126], "900 K": [757, 558, 360, 164]}, "seebeck_coefficient_by_axis_microvolt_per_K": {"best conducting": {"300 K": [695, 497, 301, 118], "600 K": [753, 554, 356, 156], "900 K": [780, 582, 383, 183]}, "second": {"300 K": [679, 480, 282, 82], "600 K": [733, 534, 336, 139], "900 K": [780, 582, 384, 191]}, "third": {"300 K": [681, 482, 284, 85], "600 K": [732, 534, 336, 137], "900 K": [785, 586, 389, 197]}}, "conductivity_over_relaxation_time_1e18_per_ohm_m_s": {"300 K": [0.0053, 0.053, 0.52, 4.2], "600 K": [0.0034, 0.034, 0.33, 2.8], "900 K": [0.0023, 0.023, 0.23, 2.0]}, "conductivity_over_relaxation_time_by_axis_1e18_per_ohm_m_s": {"best conducting": {"300 K": [0.0092, 0.092, 0.91, 7.9], "600 K": [0.0063, 0.063, 0.62, 5.5], "900 K": [0.0045, 0.045, 0.44, 3.9]}, "second": {"300 K": [0.0046, 0.046, 0.44, 3.2], "600 K": [0.0026, 0.026, 0.26, 2.0], "900 K": [0.0018, 0.018, 0.17, 1.5]}, "third": {"300 K": [0.002, 0.02, 0.2, 1.4], "600 K": [0.0012, 0.012, 0.11, 0.9], "900 K": [0.0008, 0.0079, 0.078, 0.67]}}, "fermi_level_below_the_valence_band_top_eV": {"300 K": [-0.15, -0.09, -0.03, 0.05], "600 K": [-0.36, -0.24, -0.12, 0.02], "900 K": [-0.58, -0.41, -0.23, -0.03]}, "conductivity_mass_in_electron_masses": {"300 K": [5.3, 5.4, 5.5, 6.8], "600 K": [8.4, 8.4, 8.5, 10], "900 K": [12, 12, 12, 14]}, "seebeck_mass_in_electron_masses": {"300 K": [4.5, 4.5, 4.5, 3.8], "600 K": [3.5, 3.5, 3.5, 3.0], "900 K": [3.1, 3.1, 3.1, 2.8]}, "highest_power_factor_over_relaxation_time_1e10_W_per_m_K2_s": {"300 K": 6.1, "600 K": 6.8, "900 K": 7.1}, "doping_at_that_power_factor_per_cm3": {"300 K": 4e+20, "600 K": 6e+20, "900 K": 9e+20}, "seebeck_coefficient_at_that_power_factor_microvolt_per_K": {"300 K": 179, "600 K": 196, "900 K": 196}, "gap_of_these_bands_eV": 4.07}, "ground_state": {"method": "r²SCAN", "program": "dft", "energy_above_hull_meV_per_atom": 0, "magnetic_order": "none"}, "notes_on_the_results": {"notes": ["The holes are so heavy that they may hop rather than move in bands, which the calculation assumes.", "The bands have a gap of 4.07 eV, against a gap of 4.11 eV without spin–orbit coupling.", "Within 0.3 eV of their top, the valence bands have maxima at the zone-boundary point k = (0.5, 0.5, 0.5) (one valley), at the zone-boundary point k = (0, 0.5, 0.5) (one valley, 0.20 eV lower), at the zone-boundary point k = (0.5, 0.5, 0) (one valley, 0.20 eV lower) and at the zone-boundary point k = (0, 0.5, 0.5) (one valley, 0.24 eV lower). Here k is in the reciprocal axes of the conventional cell. Valleys with a barrier of under 15 meV between them count as one. Where two bands cross, the interpolation can make the crossing look like a valley.", "The sums count the calculated bands' states within 1.2 eV of the band edges, with BoltzTraP2's limit on the Fermi function's argument (fd._FD_XMAX) set to 60. For the second set, our script finds the mean squared velocity at each energy in bins of 0.005 meV, on up to eight randomly shifted k-meshes.", "BoltzTraP2 interpolated the bands from 1,172 k-points that symmetry leaves distinct, and misses further points near the edges by about 1 meV. The crystal's lattice planes lie up to 8.3 Å apart, so each k-point near a band edge was put on a line of 16 across the zone, at right angles to those planes. As a check, the sums were repeated with lines of half as many, and with a Fourier series that is smoother from one line to the next, each time with other random shifts. That changes the given tables of Seebeck coefficients and conductivities by 1% or less, with a coefficient's size taken as at least 86 μV/K and at most 500."]}, "run_times": {"this_property": ["r²SCAN+SOC single point with band energies, 2 runs (28 atoms, 32 k-points): 48 s (bands at 51 k-points) and 2.9 min (bands at 184 k-points) on 16 vCPUs (Intel Xeon).", "r²SCAN+SOC single point with band energies, 5 runs (28 atoms, 32 k-points, bands at 195 k-points): 5.2 to 12 min each on 16 vCPUs (Intel Xeon), summing to 40 min.", "BoltzTraP2, band interpolation and Boltzmann transport, 3 runs (28 atoms, 15 bands): from 38 s (588 irreducible k-points) to 48 s (1,172 irreducible k-points) on 4 vCPUs (AMD EPYC), summing to 2.2 min.", "BoltzTraP2, band interpolation and search for valleys (28 atoms, 15 bands, 203 irreducible k-points): 2 s on 4 vCPUs (AMD EPYC).", "Together these used 12 vCPU-hours."]}}